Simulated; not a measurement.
{"formula": "AgInSeS", "space_group": "Cc", "property": "point defect", "of": {"defect": "S vacancy"}, "method": {"name": "r²SCAN+rVV10 supercell at one k-point, searched from several starting structures in PBEsol, corrected for its size, and set against HSE06's band edges", "program": "VASP 6.6.1, with our DFT code for the band edges and the permittivity, and pydefect 0.10.1 for the correction", "known_error": "Seven anion vacancies' levels were 0.6 eV from measured ones on average; formation energies were 0.5 eV off for Schottky and Frenkel pairs, nearly all in halides, and a like calculation of neutral oxygen vacancies was 0.8 eV off."}, "notes": ["Charges from +2 to −2 were calculated, in a supercell of 48 atoms whose images lie 11.1 Å apart. There, at one mean-value k-point, away from Γ, VASP relaxed 13 defect structures with PBEsol, and then, with r²SCAN+rVV10, the best at each charge that the defect held. A relaxation stops, often at its first step in the second functional, once it is predicted to gain under 4 meV more in the first or 8 meV in the second, and that gain is counted. One that runs out of steps may have up to 50 meV left. The size correction (after Kumagai and Oba) uses a static permittivity of 10.2 to 11.0 by axis.", "The remaining notes are on the crystal's structure and ground state.", "r²SCAN+rVV10 puts Cu's and Ag's filled d levels too high, so such a compound's gap is typically 0.6 to 1.1 eV too narrow, and can close."], "caution": "Some of these results are doubtful; see the notes after them.", "structure": {"cell": {"a": 8.453, "b": 8.481, "c": 7.111, "beta": 126.01}, "sites": [["Ag", "4a", 0, 0.1519, 0], ["In", "4a", 0.0113, 0.3753, 0.504], ["Se", "4a", 0.1328, 0.1187, 0.746], ["S", "4a", 0.1329, 0.3884, 0.2602]], "relaxed_in": "r²SCAN+rVV10", "starting_structure": "a calculated one from the Open Quantum Materials Database"}, "values": {"host_band_gap_eV": 1.22, "stable_charges": [2, 0], "transition_levels": [{"charges": "+2/0", "above_valence_band_eV": 0.18, "below_conduction_band_eV": 1.04}], "formation_energy_with_fermi_level_at_valence_band_top_eV": {"+2": 1.11, "0": 1.46, "-1": 2.81, "-2": 4.52}, "formation_energy_with_fermi_level_in_mid_gap_eV": 1.46, "growth_for_these_energies": {"favours_the_defect": "most", "chemical_potentials_from_elements_at_0_K_eV": {"S": -0.5}, "in_equilibrium_with": ["elemental Ag", "solid AgIn₅S₈ from the Materials Project", "solid AgInSe₂ from the Materials Project"]}, "opposite_growth": {"chemical_potentials_from_elements_at_0_K_eV": {"S": -0.18}, "in_equilibrium_with": ["solid Ag₂Se from the Materials Project", "solid AgIn₅S₈ from the Materials Project", "solid AgSe₂ (structure by analogy)"], "adds_to_formation_energy_eV": 0.32}}, "ground_state": {"method": "r²SCAN+rVV10", "program": "our DFT code", "energy_above_hull_meV_per_atom": 5, "magnetic_order": "none"}, "notes_on_the_results": {"notes": ["Aligned by the mean electrostatic potential, HSE06's valence-band top lies 0.39 eV below r²SCAN+rVV10's, and its conduction-band bottom 0.23 eV above r²SCAN+rVV10's, whose gap is 0.60 eV with the supercell's settings. Unless it is said below, a deep level stays put while those edges move, so its depth changes by that edge's shift.", "The level (+2/0) takes more than one electron at once (negative U), and there the charge +1 lies at most 0.18 eV higher (as 0 with a free hole). No negative state was found to be stable in the gap (though the crossing (0/−1) lies only 0.13 eV inside the conduction band).", "At a charge of +2, one In atom nearby moves 1.0 Å away from the site, and then has 1 S at 2.45 Å and 2 Se at 2.52 Å, while one other In atom moves 0.8 Å away from the site. At a charge of 0, its 2 nearest In (at first 2.49 Å away) move about 0.45 Å inwards, and its 2 nearest Ag (at first 2.50 to 2.54 Å away) move about 0.8 Å inwards.", "These energies put the crystal 5 meV per atom above its competing phases of other formulas, which is within the functional's error, so it is taken as level with them, which narrows the chemical potentials' range or fixes them.", "That near the valence-band top, and at so high a charge, (+2/0) may not lie in the gap at all, given the error of the correction for the cell's size.", "The level (+2/0) lies inside r²SCAN's own valence band, and would leave the gap if it moved with that edge to HSE06's. Only the nearest neighbours are listed, so longer bonds may be left out."]}, "run_times": {"this_property": ["Our DFT code, r²SCAN single point, 2 runs (8 atoms): 11 s (48 k-points) and 23 s (200 k-points) on 4 vCPUs (AMD EPYC).", "Our DFT code, r²SCAN single point with band energies (8 atoms, 120 k-points, bands at 172 k-points): 20 s on 16 vCPUs (AMD EPYC).", "Our DFT code, r²SCAN single point with band energies, 2 runs (8 atoms): 12 s (100 k-points, bands at 4 k-points) and 19 s (120 k-points, bands at 5 k-points) on 4 vCPUs (AMD EPYC).", "Our DFT code, HSE06 single point with band energies (8 atoms, 75 k-points, bands at 1 k-point): 78 s on 16 vCPUs (AMD EPYC).", "Our DFT code, r²SCAN DFPT Γ-point phonons, permittivity and Born charges with their ground state (8 atoms, 200 k-points, further k-points of its own for the field's response): 2.6 min on 16 vCPUs (AMD EPYC).", "pydefect, finite-size charge corrections, 16 runs: 2 to 4 s each on 4 vCPUs, summing to 43 s.", "Its runs, timed or not, include those on the perfect crystal, and any on an element, but not those behind its hull of competing phases."]}}